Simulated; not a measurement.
{"formula": "Cs2LaNpS4", "space_group": "P-3m1", "property": "magnetic ground state among collinear orders", "method": {"name": "r²SCAN+rVV10", "program": "dft", "known_error": "On compounds of Ce, Yb and the actinides in our tests, it told rightly whether a magnet has a net moment or is an antiferromagnet in 29 of 41, and gave moments to 30 of 43 that have no magnetic order."}, "notes": ["The moments are spins alone, and a site's is that within a sphere whose radius is about 0.4 of its atom's shortest bond.", "A label such as S1 counts that element's sites, in the structure's order.", "The values with spin–orbit coupling rest on a further run, with no atom moved and the spins started along c. All the others leave it out. A small change in an actinide's spin doesn't show that the coupling matters little.", "A partly filled 5f shell has several states in r²SCAN, and a calculation can end in one that is up to 0.1 eV per atom above the lowest, with another gap and another ranking of the magnetic orders.", "The moments on neptunium are the spins alone, without the orbital moment, which opposes the spin and is usually as large or larger. The real moments on neptunium, and their order, may be quite different, or they may vanish.", "r²SCAN puts the filled 5f levels of neptunium too high and the empty ones too low, so the real gap may be much wider than r²SCAN's.", "The ground state's two gaps alone don't show whether spin–orbit coupling has inverted the bands.", "With spin–orbit coupling a gap in r²SCAN+rVV10 is usually too narrow, unless the bands are inverted, so it needn't be nearer the real one than the gap without."], "caution": "Some of these results are doubtful; see the notes after them.", "structure": {"cell": {"a": 4.246, "c": 16.052}, "sites": [["Cs", "2d", "1/3", "2/3", 0.2523], ["La", "1a", 0, 0, 0], ["Np", "1b", 0, 0, 0.5], ["S", "2d", "1/3", "2/3", 0.5918], ["S", "2d", "1/3", "2/3", 0.9034]], "relaxed_in": "r²SCAN+rVV10", "starting_structure": "a calculated one from the Open Quantum Materials Database"}, "values": {"magnetic_order": "ferromagnetic", "kind_of_order_is_decided_in_this_method": false, "net_moment_μB_per_formula_unit": 4.0, "magnetisation_T": 0.19, "site_moments_μB": {"Np": 3.7, "S1": -0.04}, "with_spin_orbit": {"sizes_of_spin_moments_μB": {"Np": 3.53}, "net_spin_moment_μB_per_formula_unit": 3.88}, "without_it_on_the_same_k_points": {"sizes_of_spin_moments_μB": {"Np": 3.7}, "net_spin_moment_μB_per_formula_unit": 4.0}, "list_of_orders_from_another_structure_or_filling": [{"order": "parallel spins", "energy_meV_per_magnetic_atom": 0}, {"order": "spins opposed in none of the Np–Np pairs at 4.25 Å and all at 16.05 Å", "energy_meV_per_magnetic_atom": 0.2}, {"order": "spins opposed in 2/3 of the Np–Np pairs at 4.25 Å and none at 16.05 Å", "energy_meV_per_magnetic_atom": 5.0}]}, "ground_state": {"method": "r²SCAN+rVV10", "program": "dft", "energy_above_hull_meV_per_atom": 2}, "notes_on_the_results": {"notes": ["By their coarse meshes of k-points, the list's energies can be several meV off.", "The runs in the list of orders had another structure, spin state or filling of the orbitals than the ground state, so their energies don't measure the coupling of its spins.", "The magnetic order is undecided, since the lowest states are too close to rank with confidence. One of them has opposed spins and no net moment, and the values are for another.", "This is the lowest state found from 12 collinear starts. The list's distances and energies, per Np, are from rougher runs with fewer k-points, on one structure close to the final one. With the two compared states relaxed and with the full k-points, the best other state lies within 0.1 meV per Np of it.", "Parallel spins gain 374 meV per Np on leaving the crystal's symmetry, under which the electrons share a degenerate level's orbitals equally. That comes from filling some of those orbitals rather than others, together with the distortion, and mostly from the filling if the atoms hardly move.", "Spin–orbit coupling, which the search of orders leaves out, splits an f shell's levels by itself, so the real crystal may gain nothing by distorting."]}}